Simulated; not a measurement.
{"formula": "Rb2Y2TiSe6", "space_group": "C2/m", "property": "refractive index and optical absorption", "method": {"name": "r²SCAN+rVV10 by independent particles, moved to HSE06's gap, without excitons, local fields, phonons or spin–orbit coupling", "program": "dft", "known_error": "In our tests on 54 crystals with direct gaps over 1.2 eV, it missed the refractive index measured below the gap by 3% on average, while Abbe numbers were about a quarter too high, and absorption near the edge was often only half the measured."}, "notes": ["The onsets share the error of HSE06's gap. In our tests on 150 semiconductors to which it gave 1 to 4 eV, HSE06 missed the measured gap by 0.3 eV on average, and was up to about 1 eV too narrow in ionic ones."], "caution": "Some of these results are doubtful; see the notes after them.", "values": {"refractive_index_at_long_wavelengths": 2.48, "electronic_permittivity": 6.15, "refractive_index_at_589_nm": 3.22, "refractive_index_at_589_nm_by_polarisation": {"perpendicular to the ab plane": 2.56, "along a": 3.5, "along b": 3.52}, "birefringence_at_long_wavelengths": 0.287, "birefringence_at_589_nm": 0.964, "abbe_number": null, "onset_of_direct_absorption_at_1_per_μm_eV": 1.97, "onset_above_band_gap_eV": 0.28, "onset_of_direct_absorption_at_10_per_μm_eV": 2.1, "direct_absorption_at_589_nm_per_μm": 10, "efficiency_of_an_ideal_solar_cell_0.5_μm_thick_by_direct_absorption_percent": 19.9}, "structure": {"cell": {"a": 6.951, "b": 11.935, "c": 8.392, "beta": 106.99}, "sites": [["Rb", "4g", 0, 0.1737, 0], ["Y", "4h", 0, 0.3328, 0.5], ["Ti", "2c", 0, 0, 0.5], ["Se", "4i", 0.24, 0, 0.3116], ["Se", "8j", 0.2222, 0.1527, 0.6904]], "relaxed_in": "r²SCAN+rVV10", "starting_structure": "a calculated one from the Alexandria database"}, "ground_state": {"method": "r²SCAN+rVV10", "program": "dft", "energy_above_hull_meV_per_atom": 49, "magnetic_order": "none"}, "notes_on_the_results": {"notes": ["Every transition is moved up by 0.72 eV, which makes the least direct gap 1.90 eV, as in HSE06. The band gap in HSE06 is 1.70 eV, and without phonons nothing is absorbed between the two.", "The transition across r²SCAN+rVV10's least direct gap, at Γ, is weak: its Kane energy 2|p|²/m is 0.16 eV, as a mean over polarisations. The first transition at that point whose mean Kane energy is 1 eV or more lies 0.16 eV higher.", "Some polarisation reaches 1 per μm at 1.93 eV, and at 2.34 eV all of them do, a spread of 0.41 eV. The first polarisation lies along b and the last perpendicular to the ab plane, 90° apart.", "Up to 9 eV, the mean ε₂, smoothed by 0.1 eV, has peaks of 5.4 at 2.8 eV, 5.6 at 4.6 eV, 7.1 at 6.3 eV and 5.3 at 8.0 eV.", "Light of 589 nm lies above the direct gap, so the index there is the real part of a complex one, which we haven't tested and which can change fast with the wavelength. The mean index doesn't rise from 656 nm to 486, where it is 2.92 and 2.89, so it has no Abbe number.", "Sunlight (AM1.5G) offers 22.6 mA/cm² above the band gap of 1.70 eV, of which a film 500 nm thick on a mirror, with no reflection at its front, absorbs 15.6 by direct transitions. With only the radiative loss of a perfect absorber with that gap, a film's efficiency would be 19.9%.", "Spin–orbit coupling, which is left out, narrows the least direct gap by 0.14 eV, and may move the onsets by as much.", "The remaining notes are on the crystal's structure and ground state.", "At its size, the gap in r²SCAN+rVV10 is typically 20 to 40% too narrow, by our tests, and can be under half the real one."]}, "run_times": {"this_property": ["HSE06 single point with band energies (11 atoms, 48 k-points, bands at 3 k-points): 52 s on 16 vCPUs (Intel Xeon).", "r²SCAN+rVV10 single point with independent-particle optics (11 atoms, 48 k-points, 148 bands, k·p interpolation between the k-points): 1.9 min on 4 vCPUs (Intel Xeon).", "r²SCAN+rVV10 single point with independent-particle optics (11 atoms, 48 k-points, 1 k-point for the optics, 33 empty bands): 56 s on 4 vCPUs (Intel Xeon).", "Together these used 25 vCPU-minutes."]}}